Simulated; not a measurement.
{"formula": "Ba2TaMoO6", "space_group": "Fm-3m", "property": "refractive index and optical absorption", "method": {"name": "r²SCAN+U by independent particles, moved to HSE06's gap, without excitons, local fields, phonons or spin–orbit coupling", "program": "dft", "known_error": "We have no test on magnets, and in our tests on 54 other crystals with direct gaps over 1.2 eV, it missed the refractive index measured below the gap by 3% on average."}, "notes": ["Those differ slightly, which adds to the error of any difference between the runs, and can by itself fail a check.", "In a magnet one shift for all transitions is crude, and those within an ion's own shell, which colour many such crystals, are missing. Its magnetic order, with its orbitals, has less symmetry than the given structure, and so adds to any difference between polarisations. Domains, or warmth, would average that part out.", "Spin–orbit coupling, which is left out, may change the gap and this spectrum.", "The onsets share the error of HSE06's gap. In our one test on a magnet of a 4d or 5d metal HSE06's gap was about 2 eV wider than the measured one, and in 44 magnetic insulators of 3d metals it missed by 0.7 eV on average.", "The remaining notes are on the crystal's structure and ground state.", "The gap in r²SCAN+U may be too narrow, but a U on Mo or W can also open a gap in a crystal that is really a metal.", "r²SCAN+U can choose the wrong magnetic order, or give one to a crystal that really has none."], "caution": "Some of these results are doubtful; see the notes after them.", "structure": {"cell": {"a": 8.233}, "sites": [["Ba", "8c", 0.25, 0.25, 0.25], ["Ta", "4a", 0, 0, 0], ["Mo", "4b", 0.5, 0.5, 0.5], ["O", "24e", 0.242, 0, 0]], "relaxed_in": "r²SCAN+U (U = 2.7 eV on Mo)", "starting_structure": "a calculated one from the Alexandria database"}, "values": {"refractive_index_at_long_wavelengths": 2.33, "electronic_permittivity": 5.43, "refractive_index_at_589_nm": 2.5, "abbe_number": null, "onset_of_direct_absorption_at_1_per_μm_eV": 2.94, "onset_above_band_gap_eV": 1.36, "onset_of_direct_absorption_at_10_per_μm_eV": 3.04, "direct_absorption_at_589_nm_per_μm": 0.026, "efficiency_of_an_ideal_solar_cell_0.5_μm_thick_by_direct_absorption_percent": 3.3}, "ground_state": {"method": "r²SCAN+U", "program": "dft", "energy_above_hull_meV_per_atom": 0, "magnetic_order": "antiferromagnetic"}, "notes_on_the_results": {"notes": ["Every transition is moved down by 0.31 eV, which makes the least direct gap 2.07 eV, as in HSE06. The band gap in HSE06 is 1.58 eV, and without phonons nothing is absorbed between the two.", "The transition across r²SCAN+U's least direct gap is weak: its Kane energy 2|p|²/m is 0.05 eV, as a mean over polarisations. That is summed over the 2 transitions within about 0.03 eV of the lowest. The first transition at that point whose mean Kane energy is 1 eV or more lies 0.96 eV higher.", "Direct absorption that is under 1 per μm, but can still matter in a thick piece, begins at the least direct gap of 2.07 eV.", "The polarisations' onsets lie close together: their spread, from where one reaches 1 per μm to where all do, is 0.05 eV.", "Up to 9 eV, the mean ε₂, smoothed, has peaks of 8.2 at 3.2 eV, 6.0 at 5.5 eV, 6.1 at 6.3 eV and 5.8 at 8.0 eV.", "Light of 589 nm lies above the direct gap, so the index there is the real part of a complex one, which we haven't tested and which can change fast with the wavelength. The mean index rises by 0.2068 from 656 to 486 nm, for an Abbe number of 7.3, which doesn't count, since the crystal absorbs at or near those wavelengths.", "Sunlight (AM1.5G) offers 26.1 mA/cm² above the band gap of 1.58 eV, of which a film 500 nm thick on a mirror, with no reflection at its front, absorbs 3.0 by direct transitions. With only the radiative loss of a perfect absorber with that gap, a film's efficiency would be 3.3%. With so indirect a gap a real film also absorbs with a phonon's help, as silicon does, and could be far more efficient.", "The order of its spins splits polarisations that the given structure makes alike, so the spread of the onsets is unsure, and the birefringence may owe something to that order.", "HSE06 can hold up moments and open a false gap in a compound of a 4d or 5d metal that is really a metal, as many ruthenates and molybdates are.", "The remaining notes are on the crystal's structure and ground state.", "The lowest calculated mixture of competing phases rests on the fitted energy of Mo, with which that metal's compounds are usually off by 0.1 eV for each of its atoms, and seldom by over 0.3. Alloys and other metal-rich compounds of Mo are left out in r²SCAN+U, and one of them might lower the mixture."]}, "run_times": {"this_property": ["HSE06 single point (20 atoms, 32 k-points, spin-polarised): 22 s on 16 vCPUs (AMD EPYC).", "PBEsol+U single point (20 atoms, 8 k-points, spin-polarised): 6 s on 4 vCPUs (AMD EPYC).", "HSE06 single point (20 atoms, 32 k-points, spin-polarised): 63 s on 16 vCPUs (AMD EPYC).", "r²SCAN+U single point with independent-particle optics, 2 runs (20 atoms, 150 k-points, spin-polarised): 26 s (1 k-point for the optics, 69 empty bands) and 11 min (100 empty bands) on 16 vCPUs (AMD EPYC).", "Together these used 3.5 vCPU-hours."]}}